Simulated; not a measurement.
{"fragment": "Si2H6", "formula": "Si2H6", "covered_by": "(CH3)3CN*, 5 in the cell, or 3.0 a nm²", "face": "Mo(321)", "about": "Part of a network of reactions for the thermal atomic layer deposition of Mo on itself. The slab was cut from the crystal at rev-vdW-DF2's lattice (a = 3.149 Å), and is 8.2 Å thick, with its lowest 45% of atoms held. It has narrow (110) terraces, between close-packed steps. In rev-vdW-DF2's tests of this slab with Cl, CO and an adatom, a finer k-mesh than the energies' moved an energy of adsorption by up to 0.02 eV (0.9%), a wider cell (where the site was the same) by 0.010 eV (0.5%), and more held layers by 0.007 eV (0.4%), where the percentages are of those energies' mean size.", "method": "Plane-wave PAW DFT in our DFT code. rev-vdW-DF2 made the structures and vibrations, from starts that learned potentials proposed, and r²SCAN+rVV10, optB88-vdW and RPBE are single points on those structures. optB88-vdW is close kin to rev-vdW-DF2, so their agreement shows little. RPBE has no dispersion, so it binds large fragments too weakly, to the slab and to each other. A star marks what is adsorbed. Energies are electronic, with no zero-point energy unless they say so. PET-MAD ran with D3 dispersion. The slab is Mo99, with its lowest 45 atoms held, in a cell of 1.67 nm² by 30 Å, with a dipole correction. Its k-mesh is 2×2 shifted for structures and 2×2 shifted for energies, which are extrapolated from a Gaussian smearing of 0.2 eV. Each energy had a search for lower electronic states. rev-vdW-DF2's also tested for a magnet, and the other methods have spin only where it found one. In a bond or a structure the slab's atoms are marked (s) and the layer's (l), and z is from the slab's highest atom under the layer alone. Atoms count as bonded within 1.22 times the sum of their covalent radii plus 0.1 Å, and hollows of different stacking aren't told apart. Wavenumbers are with the slab held still, so by the reduced mass the stretch of a bond to one of its atoms is too low, by up to about half where that atom is much the lighter. The layer is held still too, so the stretch of a heavy atom's bond to one of its light atoms can be several times too low. The layer's copies are spectators, and whatever the equation names is added to them. Every structure has that same count, which stay whole on the slab but are arranged anew, and its energy is taken against the layer alone, as its own search arranged it, which needn't be the lowest way. What is added can squeeze the spectators into the rest of a small cell, which can cost more than on a wide face at this coverage. Only a metal atom that is added, bare or in a complex, may bond to spectators, and not if one of its ligands is their like. Any other bond to one counts as another species, and so as another step. Whether such a layer would form, or last at a process's temperature, isn't tested here.", "the_layer_alone_in_rev-vdW-DF2": {"copies_by_their_bonds": {"N to 3 Mo": 4, "N to 2 Mo": 1}}, "known_errors": ["Against 9 binding energies of H, O and small molecules on Ru, Rh and Ir, derived from measurements, the mean absolute error was 0.33 eV (29% of the mean size) in rev-vdW-DF2, 0.49 (43%) in r²SCAN+rVV10, 0.33 (29%) in optB88-vdW and 0.29 (25%) in RPBE. In rev-vdW-DF2, all of them were too strong. RPBE's error is mostly that of NH₃ and two alkanes, which it binds too weakly or not at all. In rev-vdW-DF2, 7 differences between them of over 0.2 eV (0.61 on average) were 25% off, and 100% had the right sign. So rev-vdW-DF2 missed our pass mark (0.2 eV and 25%, with differences under 50% off and 85% right in sign). Trends between faces are barely tested. No measured case had a halogen, a precursor or a large ligand, or was on Mo or a compound.", "That check is of clean faces. Among spectators only two values were checked, water's binding among O on Ru and CO's barrier to burning among O on Rh (with 0.44 of a layer, against the measured 0.5), and the mean absolute error was 0.18 eV (20% of the mean size) in rev-vdW-DF2, 0.33 (37%) in r²SCAN+rVV10, 0.18 (21%) in optB88-vdW and 0.27 (30%) in RPBE. These are too few for a pass.", "A lower arrangement may exist. A fragment that is no step's reactant has seldom had such a start.", "Of 161 random states and tops on covered faces, a search twice as long from another seed found one lower by over 0.1 eV for 29 (18%), by 1.12 eV at most, and only a higher one for 25. It found one for 1 of the 2 that had none.", "In 14 random cases with no spin in the narrower cells, VASP's r²SCAN+rVV10 gave the saddles' heights over their two ends within 0.008 eV of this program's on average (1.0% of their mean size), and 0.04 eV at worst."], "search": "The learned potential PET-MAD relaxed 56 starts, and then 32 changes to the lowest. The starts brought the free molecule down onto the layer or into a hole in it, or took its poses from the clean face, so a lower form may lie behind a barrier. Some were set aside, as it broke up (34 starts); a spectator broke up (1 start). Another learned potential relaxed the lowest again. DFT relaxed 6 of the proposed structures.", "reaction": "Si2H6(g) → Si2H6*", "its_energy_eV": {"covered": {"rev-vdW-DF2": -0.36, "r²SCAN+rVV10": -0.37, "optB88-vdW": -0.49, "RPBE": 0.23, "range": "0.72 eV, 199% of their mean size (0.13 eV without RPBE)", "signs": "differ, but only by RPBE's"}, "clean": {"rev-vdW-DF2": -2.76, "r²SCAN+rVV10": -3.17, "optB88-vdW": -2.53, "RPBE": -1.87}}, "entrance": "PET-MAD pressed the molecule through the layer onto the slab and lifted it off in several ways, and DFT relaxed only the highest point of the lowest one or two, with the height of its centre held and springs that keep its bonds from stretching far, which can raise it. A point whose layer then moved by over 0.8 Å is passed over, so the easiest way in may be lower. It lay 6.8 Å from the slab, and at -0.13 eV against the free molecule in rev-vdW-DF2. So no clear barrier over the gas was seen, but the potential may hide one further in. The layer moved by up to 0.4 Å in that relaxation, so a point further in may lie higher.", "in_rev-vdW-DF2": {"bonded": "it lies clear of the slab", "bonded_on_the_clean_face": "Si to 3 Mo; H to 1 Mo (×2); Si to 1 Mo; H to 2 Mo", "bonds_to_the_slab_Å": "none, and the nearest contact is 3.95 Å", "own_bonds_Å": {"Si1–H2": 1.49, "Si1–H3": 1.49, "Si1–H4": 1.5, "Si1–Si5": 2.35, "Si5–H6": 1.5, "Si5–H7": 1.5, "Si5–H8": 1.5}, "bader_charge_e": 0.0, "bader_charges_e": {"Si1": 1.92, "H2": -0.65, "H3": -0.65, "H4": -0.65, "Si5": 1.96, "H6": -0.65, "H7": -0.64, "H8": -0.65}, "work_function_eV": {"the_layer_alone": 3.45, "with_it": 3.5}, "wavenumbers_cm-1": "42 47 49 67 82 122 180 379 384 417 610 615 814 888 909 911 923 926 2134 2144 2147 2152 2156 2161", "to_the_nearest_spectators_Å": ["H8–H(l) 2.66", "Si1–H(l) 2.95", "Si5–H(l) 3.04"], "structure_Å": "Si1 0.00 0.00 5.91; H2 -0.23 -0.11 7.39; H3 -0.20 1.42 5.51; H4 1.42 -0.37 5.64; Si5 -1.47 -1.45 4.79; H6 -1.15 -2.85 5.20; H7 -1.35 -1.35 3.30; H8 -2.88 -1.15 5.18; H(l) -4.79 -1.39 3.36; H(l) 1.04 0.31 3.17; H(l) 1.10 -2.17 3.34"}, "notes": ["Some of the clean face's values are from a cell of another width.", "Si2H6* is bound differently on the clean face (Si to 3 Mo; H to 1 Mo (×2); Si to 1 Mo; H to 2 Mo), so the two faces' values are of unlike states."], "doubts": ["Some of these results are doubtful; see the notes after them."], "notes_on_the_results": {"doubts": ["In rev-vdW-DF2 4 of 6 starts of Si2H6* didn't stay as they were. The lowest of those became SiH3* + SiH* + 2 H*, 3.26 eV below the given state, which may be short-lived.", "On PET-MAD 35 of 56 starts of Si2H6* broke up, so it may split where it reaches the slab, as most of those starts put it in a ready hole in the layer. Its state is only the lowest that stayed whole.", "In rev-vdW-DF2 2 of 3 starts of Si2H6* on the clean face didn't stay as they were. The lowest of those became 2 SiH* + 4 H*, 3.87 eV below the given state, which may be short-lived.", "On PET-MAD 40 of 40 starts of Si2H6* on the clean face broke up, so it may split as it lands. Its state is only the lowest that stayed whole."]}, "run_times": ["a search for a fragment's layers with the learned potential PET-MAD (225 atoms): 6,111 s on 16 vCPUs (AMD EPYC).", "anneals by molecular dynamics, and relaxations with a learned potential, and not DFT (169 atoms): 160 s on one shared H100.", "relaxations with a learned potential, and not DFT, 2 runs (169 to 177 atoms): 2 to 4 s each on one shared H100.", "rev-vdW-DF2 relaxation of a slab in our DFT code, 10 runs (169 to 177 atoms): 235 to 1,427 s each on 16 vCPUs (AMD EPYC, Intel Xeon).", "rev-vdW-DF2 single point on a slab in our DFT code, with a search for lower electronic states, 7 runs (169 to 177 atoms): 81 to 2,282 s each on 16 vCPUs (AMD EPYC, Intel Xeon).", "a search for a fragment's poses with the learned potential PET-MAD (107 atoms): 509 s on 16 vCPUs (AMD EPYC).", "a search for a fragment's poses among spectators with the learned potential PET-MAD (177 atoms): 2,138 s on 16 vCPUs (Intel Xeon).", "r²SCAN+rVV10 single point on a slab in our DFT code, with a search for lower electronic states, 4 runs (169 to 177 atoms): 750 to 1,993 s each on 16 vCPUs (Intel Xeon).", "optB88-vdW single point on a slab in our DFT code, with a search for lower electronic states, 4 runs (169 to 177 atoms): 96 to 194 s each on 16 vCPUs (AMD EPYC, Intel Xeon).", "RPBE single point on a slab in our DFT code, with a search for lower electronic states, 4 runs (169 to 177 atoms): 79 to 111 s each on 16 vCPUs (AMD EPYC, Intel Xeon).", "rev-vdW-DF2 force constants of an adsorbate by finite differences in our DFT code, 2 runs (177 atoms): 1,064 to 2,991 s each on 16 vCPUs (Intel Xeon).", "rev-vdW-DF2 relaxation with a molecule's height held in our DFT code, with the learned potential PET-MAD choosing the steps, 2 runs (177 atoms): 380 to 763 s each on 16 vCPUs (AMD EPYC, Intel Xeon)."]}